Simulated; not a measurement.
{"formula": "Ca2BiNiO6", "space_group": "P2_1/m", "property": "plasma frequency and Fermi velocity", "method": {"name": "r²SCAN+U (U = 2.4 eV on Ni)", "program": "The DFT code and BoltzTraP2 26.3.1", "known_error": "In our tests on 28 metals, its plasma frequencies missed the measured ones by 13% in the median and were mostly too high, most of all in the magnets Fe and FeSn, at 1.7 and 2.6 times the measured."}, "notes": ["BoltzTraP2 interpolated the bands from 657 irreducible k-points. The sums over the Fermi surface are at 300 K, without spin–orbit coupling. The plasma frequency is Drude's, unscreened. All electrons are taken to have one mean free path λ, which isn't calculated. Correlations that make electrons heavier are left out.", "These figures depend on the U, and this method can leave a real Mott insulator metallic.", "These are the figures of the magnetic order that is given, and can change much with that order.", "The remaining notes are on the crystal's structure and ground state.", "r²SCAN+U can choose the wrong magnetic order, or give one to a crystal that really has none."], "caution": "Some of these results are doubtful; see the notes after them.", "values": {"plasma_frequency_eV": 0.78, "rms_fermi_velocity_1e5_m_per_s": 1.44, "resistivity_times_mean_free_path_1e-16_ohm_m2": 141, "lowest_plasma_frequency_eV": 0.69, "highest_plasma_frequency_eV": 0.93, "resistivity_times_mean_free_path_along_best_axis_1e-16_ohm_m2": 118, "resistivity_times_mean_free_path_along_worst_axis_1e-16_ohm_m2": 174, "spin_polarisation_of_current_percent": 100}, "structure": {"cell": {"a": 5.423, "b": 7.89, "c": 5.718, "beta": 91.7}, "sites": [["Ca", "2e", 0.0182, 0.25, 0.4174], ["Ca", "2e", 0.4759, 0.25, 0.9473], ["Ni", "2a", 0, 0, 0], ["Bi", "2d", 0.5, 0, 0.5], ["O", "2e", 0.6187, 0.25, 0.5421], ["O", "2e", 0.9012, 0.25, 0.0275], ["O", "4f", 0.1984, 0.0539, 0.6984], ["O", "4f", 0.2936, 0.0563, 0.1921]], "relaxed_in": "r²SCAN+U (U = 2.4 eV on Ni)", "starting_structure": "a guess, made by putting other elements into a known structure and scaling its cell"}, "ground_state": {"method": "r²SCAN+U", "program": "dft", "energy_above_hull_meV_per_atom": 82, "magnetic_order": "ferromagnetic"}, "notes_on_the_results": {"notes": ["The plasma frequency is 0.93 eV at 9° from c, 0.70 at 9° from the normal to the bc plane and 0.69 along b, with a root mean square of 0.78.", "The resistivity times λ is 118 × 10⁻¹⁶ Ω m² at 10° from the normal to the ab plane, 142 along b and 174 at 10° from a, with a harmonic mean of 141.", "The mean plasma frequency is 0.78 eV for the majority spin and 0.00 eV for the minority spin, which add in squares. In these sums the two spins have 0.14 and 0.00 states per eV and atom. With one relaxation time, the current's spin polarisation is 100%, in favour of the majority spin.", "In this method it has few carriers, whose number rests on a slight overlap of the bands, so these figures are only rough.", "The remaining notes are on the crystal's structure and ground state.", "Another structure of this formula, one from the Materials Project in space group C2/m, lies 11 meV per atom below the crystal.", "The crystal comes out as a metal with its U, which suits insulators: a U favours moments, and an order of charges or orbitals that would open a gap can be missed."]}, "run_times": {"this_property": ["r²SCAN+U single point with band energies, 6 runs (20 atoms, 480 k-points, spin-polarised): from 63 s (bands at 329 k-points) to 97 s (bands at 328 k-points) on 16 vCPUs (AMD EPYC), summing to 8.2 min.", "BoltzTraP2, band interpolation and Boltzmann transport, 3 runs (20 atoms, 7 bands): from 4 s (96 irreducible k-points) to 5 s (657 irreducible k-points) on 4 vCPUs (AMD EPYC), summing to 13 s.", "Together these used 2.2 vCPU-hours."]}}